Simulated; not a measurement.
{"formula": "MgSiN2", "space_group": "Pna2_1", "property": "Seebeck coefficient against doping and temperature", "of": {"carriers": "holes"}, "method": {"name": "Boltzmann equation at a constant relaxation time, on r²SCAN's bands with spin–orbit coupling", "program": "The DFT code and BoltzTraP2 26.3.1", "known_error": "In our only tests with gaps over 1 eV in r²SCAN, on three oxides and TiCoSb, whose gaps reach 2.2 eV, it fell short of all 14 measured coefficients, typically by a third."}, "notes": ["BoltzTraP2 interpolated the bands from 239 k-points that symmetry leaves distinct, and misses further points near the edges by about 2 meV.", "Each mass is that of one parabolic band with as many holes and the same conductivity or Seebeck coefficient.", "The values without an axis are for grains of all orientations side by side.", "While one sign of carrier conducts, the coefficient depends on how the relaxation time changes with energy, and not on its length. The second set of values has scattering in proportion to the density of states, which in doped crystals missed measurements by more, nearly always falling short, and sometimes had the wrong sign.", "Doping only moves the Fermi level in the static crystal's bands, which is crude at 10²¹ per cm³. Phonon drag and polarons are left out, and whether the crystal can be so doped or so heated isn't calculated.", "The remaining notes are on the crystal's structure and ground state.", "The gap in r²SCAN is typically 20 to 30% too narrow, by our tests."], "caution": "Some of these results are doubtful; see the notes after them.", "values": {"net_doping_per_cm3": [1e+18, 1e+19, 1e+20, 1e+21], "seebeck_coefficient_microvolt_per_K": {"300 K": [643, 446, 253, 99], "600 K": [740, 542, 345, 162], "900 K": [789, 591, 394, 202]}, "seebeck_coefficient_with_scattering_by_density_of_states_microvolt_per_K": {"300 K": [582, 385, 196, 54], "600 K": [676, 478, 282, 105], "900 K": [728, 530, 333, 144]}, "seebeck_coefficient_by_axis_microvolt_per_K": {"a": {"300 K": [635, 437, 244, 90], "600 K": [729, 531, 334, 153], "900 K": [787, 589, 392, 204]}, "b": {"300 K": [643, 445, 252, 96], "600 K": [734, 535, 339, 153], "900 K": [781, 582, 385, 192]}, "c": {"300 K": [646, 448, 256, 102], "600 K": [746, 548, 352, 169], "900 K": [794, 596, 398, 205]}}, "conductivity_over_relaxation_time_1e18_per_ohm_m_s": {"300 K": [0.017, 0.17, 1.7, 16], "600 K": [0.016, 0.16, 1.5, 14], "900 K": [0.013, 0.13, 1.3, 12]}, "conductivity_over_relaxation_time_by_axis_1e18_per_ohm_m_s": {"a": {"300 K": [0.0091, 0.091, 0.89, 7.5], "600 K": [0.0074, 0.074, 0.73, 6.5], "900 K": [0.0061, 0.061, 0.6, 5.5]}, "b": {"300 K": [0.014, 0.14, 1.4, 13], "600 K": [0.013, 0.13, 1.2, 11], "900 K": [0.01, 0.1, 1.0, 9.3]}, "c": {"300 K": [0.029, 0.29, 2.9, 27], "600 K": [0.027, 0.27, 2.7, 25], "900 K": [0.023, 0.23, 2.3, 22]}}, "fermi_level_below_the_valence_band_top_eV": {"300 K": [-0.13, -0.07, 0.0, 0.1], "600 K": [-0.32, -0.2, -0.07, 0.07], "900 K": [-0.53, -0.35, -0.17, 0.03]}, "conductivity_mass_in_electron_masses": {"300 K": [1.6, 1.6, 1.6, 1.8], "600 K": [1.8, 1.8, 1.8, 2.0], "900 K": [2.1, 2.1, 2.2, 2.3]}, "seebeck_mass_in_electron_masses": {"300 K": [3.2, 3.2, 3.2, 3.5], "600 K": [3.4, 3.4, 3.4, 3.4], "900 K": [3.3, 3.3, 3.3, 3.2]}, "highest_power_factor_over_relaxation_time_1e10_W_per_m_K2_s": {"300 K": 16, "600 K": 38, "900 K": 50}, "doping_at_that_power_factor_per_cm3": {"300 K": 7e+20, "600 K": 1e+21, "900 K": 1e+21}, "seebeck_coefficient_at_that_power_factor_microvolt_per_K": {"300 K": 119, "600 K": 162, "900 K": 202}, "gap_of_these_bands_eV": 4.76}, "structure": {"cell": {"a": 5.271, "b": 6.454, "c": 4.985}, "sites": [["Mg", "4a", 0.0846, 0.1228, 0], ["Si", "4a", 0.0701, 0.6255, 0.0124], ["N", "4a", 0.0484, 0.5953, 0.3594], ["N", "4a", 0.1094, 0.1557, 0.423]], "relaxed_in": "r²SCAN", "starting_structure": "a calculated one from the Materials Project"}, "ground_state": {"method": "r²SCAN", "program": "dft", "energy_above_hull_meV_per_atom": 0, "magnetic_order": "none"}, "notes_on_the_results": {"notes": ["The bands have a gap of 4.76 eV, against a gap of 4.76 eV without spin–orbit coupling.", "Within 0.3 eV of their top, the valence bands have maxima at the zone-boundary point k = (0, 0.5, 0.5) (one valley, shared by 2 bands). Here k is in the reciprocal axes of the conventional cell. Valleys with a barrier of under 15 meV between them count as one.", "The highest power factor is sought among the dopings of 10¹⁷ to 10²¹ per cm³ that give the coefficient the carriers' own sign, and leave the Fermi level within 0.5 eV of the gap. At 600 and 900 K it is still rising at one of those limits.", "The remaining notes are on the crystal's structure and ground state.", "Learned potentials relaxed some other structures of this formula and put them higher, and DFT didn't calculate them, so one may still be lower."]}, "run_times": {"this_property": ["r²SCAN+SOC single point with band energies, 3 runs (16 atoms, 72 k-points): from 30 s (bands at 79 k-points) to 3.0 min (bands at 146 k-points) on 16 vCPUs, summing to 4.2 min.", "BoltzTraP2, band interpolation and Boltzmann transport (16 atoms, 20 bands, 239 irreducible k-points): 9 s on 4 vCPUs (AMD EPYC).", "BoltzTraP2, band interpolation and search for valleys (16 atoms, 20 bands, 239 irreducible k-points): 3 s on 4 vCPUs (AMD EPYC).", "Together these used 68 vCPU-minutes."]}}